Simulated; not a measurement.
{"material": "A free film of polar orthorhombic (Pca2₁) HfO2 with (111) faces, 10 layers of cations thick, at its crystal's own lattice, bare", "series": ["A free film of polar orthorhombic (Pca2₁) HfO2 with (111) faces, at its crystal's own lattice, bare. What changes is the thickness.", "A free film of HfO2 with faces that come from the fluorite cube's {111}, 10 layers of cations thick, at its crystal's own lattice, bare. What changes is the phase and its face.", "A free film of a compound in the phase polar orthorhombic (Pca2₁) with (111) faces, 10 layers of cations thick, at its crystal's own lattice, bare. What changes is the compound.", "A free film of polar orthorhombic (Pca2₁) HfO2 with (111) faces, 10 layers of cations thick, at its crystal's own lattice. What changes is what cancels the polarisation's bound charge."], "method": "Plane-wave PAW DFT in VASP 6.6.1, with static nuclei and a 600 eV cutoff, on a neutral periodic film of Hf40O80 with 14 Å of vacuum and a dipole correction. It was cut from the crystal's r²SCAN+rVV10 structure (indexed on a cell of 5.225, 5.015 and 5.038 Å at 90.0°, 90.0° and 90.0°), with a face of 7.108 × 7.242 Å at 60.8°. Energies are on a 1×2 k-mesh that is shifted off Γ. Levels are on a 2×2 one with Γ, which can miss a band's edge, and so are HSE06's energies, as differences from r²SCAN+rVV10's. One-shot HSE06 is HSE06's energy and levels on r²SCAN+rVV10's orbitals, without self-consistency. There is no vibrational energy, substrate or electrode. The learned potential PET-MAD, with an electrostatic term of ours, relaxed 524 arrangements of a face on 1 cut between the layers of cations, with the inside held, and then 20 whole films. It also relaxed 2 starts made from the forms that like films take at another thickness or strain, in a smaller cell or in a like compound. With steps from PET-MAD, r²SCAN+rVV10 relaxed 3 structures, and this is the lowest that keeps the phase. The others ended +0.02 and +0.28 eV from it. No larger cell was searched, and no other phase unless this film or a like one fell into it. Every atom was free, with no symmetry. The other functionals' values are single points on that structure and on its crystal's. By our own marks, a film keeps its phase if at most a twentieth of its middle layers' bonds break, as few are new, and as vectors they lie within 0.35 Å of the crystal's on average. A bond that moves by over 1.2 Å counts as broken.", "known_errors": ["r²SCAN+rVV10's bare surface energies, as means over Wulff shapes, against 17 measured on oxides, nearly all by calorimetry on powders: 28% off on average (our mark is 25%), and 7 are too large in size; the changes between them are 79% off (mark 50%), and 37 of 49 go the right way. This missed our marks. The measurements disagree too: monoclinic ZrO2 has 3.45 J/m² by its heat of solution (Radha et al., 2009), and 1.93 by that of adsorbing water (Drazin and Castro, 2015).", "r²SCAN+rVV10's shifts of the outer atoms, against 18 from diffraction on TiO2, Al2O3, MgO and ZnO: 64% off on average (our mark is 40%), and 12 are too large in size; 16 of 18 have the right sign. This missed our marks.", "The crystals' ionisation energies in HSE06, one-shot or self-consistent, against 9 from photoemission on oxides and GaN: 7% off on average (our mark is 10%), and 3 are too large in size; the changes between them are 71% off (mark 50%), and 24 of 27 go the right way. This missed our marks.", "A search with twice the effort, from another seed, found a lower form, by over 0.02 J/m², in 0 of 40 bare films that keep their phase. The largest gain was 0.00 J/m², or 0% of their mean surface energy.", "The records give the forms so found, but a film with no such start may have missed as much.", "In PBEsol, Quantum ESPRESSO's energies for each area differ from VASP's by 1.1% on average, in 82 of our bare films.", "On average over the 348 of our bare HfO2 films that had both, one-shot HSE06 differs from self-consistent HSE06 by 0.3% in the energy for each area, +0.05 eV (+0.6%) in the ionisation energy and +0.13 eV (+2.5%) in the gap.", "Another code, our DFT code, with its own PAW files, puts the polar, antipolar and tetragonal crystals' r²SCAN+rVV10 energies over the monoclinic's within 2.1 meV per cation of VASP's, and within 3.5%."], "doubts": ["Some of these results are doubtful; see the notes after them."], "thickness_at_the_crystal's_density_nm": 2.94, "r²SCAN+rVV10_phase": "Of the 137 bonds that its middle has as cut, it has broken 0, and it has made 0 new. As vectors they lie 0.11 Å from the crystal's. The coordination there is 6.6. So it keeps its phase.", "energies": {"about": "The film's energy over that of its crystal, for the area of its two faces, so it's their mean.", "excess_energy_J_per_m2": {"r²SCAN+rVV10": 1.959, "r²SCAN": 1.682, "PBEsol": 1.605, "LDA": 1.863, "one-shot HSE06": 1.516, "spread_as_percent_of_the_main_value": 23}, "the_compound's_usual_phase": "monoclinic (P2₁/c)", "the_film's_energy_over_that_phase's_crystal_meV_per_cation": {"r²SCAN+rVV10": 319.4, "r²SCAN": 297.5, "PBEsol": 285.0, "LDA": 309.8, "one-shot HSE06": 284.4}, "its_own_crystal's_part_of_that_meV_per_cation": {"r²SCAN+rVV10": 44.8, "r²SCAN": 61.7, "PBEsol": 60.0, "LDA": 48.6, "one-shot HSE06": 71.9}}, "r²SCAN+rVV10_stress": {"about": "The film's stress beyond its crystal's, as the mean of its two faces. It's positive where a face would shrink, and x is along the cell's first axis.", "excess_stress_N_per_m": {"xx": 1.87, "yy": 2.51, "xy": 0.02}}, "r²SCAN+rVV10_polarisation": {"the_crystal's_bound_charge_by_formal_charges": "0.91 e on each face of the cell (33 μC/cm²), positive on the bottom", "cations'_mean_shift_against_the_anions_along_x_y_and_the_normal_A": {"in_the_crystal": [0.204, -0.114, -0.168], "in_the_film's_middle": [0.197, -0.096, -0.062]}, "about_that_shift": "The film's is the crystal's, plus the mean change in each middle cation's offset from the centre of the 8 anions that are its nearest in the unstrained crystal.", "that_shift_in_the_middle_along_the_crystal's_as_percent_of_it": 74}, "levels_eV": {"the_top's_vacuum_over_the_bottom's": {"r²SCAN+rVV10": 4.67, "r²SCAN": 4.67, "PBEsol": 4.23, "LDA": 4.21}, "about_the_edges": "Against the vacuum beside each face. The film's own edges are its last filled and first empty levels, wherever in the film they lie. The crystal's edges are those of the bulk, placed by the mean potential at the middle layers' cations, so they leave out surface states and confinement.", "the_film's_own_edges": {"r²SCAN+rVV10": {"top": {"ionisation_energy": 7.25, "electron_affinity": 6.86}, "bottom": {"ionisation_energy": 2.59, "electron_affinity": 2.2}, "gap": 0.39}, "one-shot HSE06": {"top": {"ionisation_energy": 7.99, "electron_affinity": 6.43}, "bottom": {"ionisation_energy": 3.33, "electron_affinity": 1.77}, "gap": 1.56}}, "the_crystal's_edges": {"r²SCAN+rVV10": {"top": {"ionisation_energy": 9.74, "electron_affinity": 4.76}, "bottom": {"ionisation_energy": 5.07, "electron_affinity": 0.1}, "gap": 4.98}, "one-shot HSE06": {"top": {"ionisation_energy": 10.49, "electron_affinity": 4.26}, "bottom": {"ionisation_energy": 5.83, "electron_affinity": -0.4}, "gap": 6.23}}}, "r²SCAN+rVV10_structure": {"about": "Coordinations are Hoppe's effective ones, with their weighted bond lengths. An anion's charge is Bader's, with its hydrogens'. A face's anions are those down to 1.2 Å under its outer layer of cations.", "space_group_within_0.05_A": "P1", "its_cut_leaves_two_like_faces": false, "the_crystal": {"coordination": 6.8, "bond_A": 2.131, "bader_charge_e": 2.67, "anions": ["4 O on 3 cations at 2.10 Å, -1.32 e", "4 O on 4 cations at 2.17 Å, -1.34 e"]}, "layers_of_cations_from_the_top": {"coordination": [5.7, 6.7, 6.6, 6.6, 6.6, 6.6, 6.6, 6.6, 6.7, 5.6], "bond_A": [2.106, 2.124, 2.122, 2.123, 2.123, 2.123, 2.123, 2.123, 2.122, 2.104], "bader_charge_e": [2.64, 2.67, 2.66, 2.66, 2.66, 2.66, 2.66, 2.66, 2.66, 2.63]}, "spacings_between_them_A": [2.944, 2.958, 2.959, 2.959, 2.958, 2.958, 2.958, 2.957, 2.944], "their_changes_from_the_crystal's_percent": [0.2, 0.6, 0.7, 0.7, 0.7, 0.7, 0.7, 0.6, 0.2], "each_face's_anions_and_any_foreign_ones_inside": {"top": ["2 O on 2 cations at 1.98 Å, -1.25 e", "4 O on 3 cations at 2.13 Å, -1.33 e", "2 O on 4 cations at 2.19 Å, -1.33 e"], "bottom": ["2 O on 2 cations at 2.04 Å, -1.31 e", "4 O on 3 cations at 2.14 Å, -1.34 e", "2 O on 4 cations at 2.17 Å, -1.34 e"]}, "cell_A": [[7.108, 0.0, 0.0], [3.538, 6.319, 0.0], [0.0, 0.0, 42.7]], "fractional_positions": {"O": "0.9549 0.8465 0.8361; 0.4443 0.5301 0.8305; 0.0114 0.4334 0.8264; 0.4930 0.9078 0.8253; 0.8412 0.2219 0.8102; 0.3702 0.2541 0.7952; 0.8213 0.7521 0.7864; 0.2175 0.8429 0.7864; 0.6299 0.5264 0.7677; 0.1024 0.2173 0.7607; 0.6911 0.1131 0.7578; 0.1692 0.5710 0.7555; 0.5037 0.9115 0.7403; 0.0318 0.9347 0.7255; 0.4909 0.4389 0.7190; 0.8778 0.5243 0.7170; 0.2881 0.2143 0.6985; 0.7615 0.9037 0.6908; 0.3485 0.8006 0.6879; 0.8318 0.2527 0.6868; 0.1647 0.5958 0.6716; 0.6926 0.6148 0.6564; 0.1466 0.1262 0.6493; 0.5379 0.2131 0.6478; 0.9488 0.8980 0.6288; 0.4190 0.5907 0.6218; 0.0088 0.4867 0.6189; 0.4918 0.9388 0.6179; 0.8243 0.2813 0.6022; 0.3519 0.3007 0.5870; 0.8055 0.8113 0.5800; 0.1981 0.8985 0.5784; 0.6073 0.5836 0.5597; 0.0785 0.2768 0.5524; 0.6680 0.1722 0.5496; 0.1513 0.6244 0.5484; 0.4836 0.9671 0.5328; 0.0114 0.9864 0.5178; 0.4653 0.4966 0.5107; 0.8569 0.5843 0.5091; 0.2667 0.2692 0.4904; 0.7379 0.9624 0.4832; 0.3276 0.8576 0.4804; 0.8107 0.3100 0.4792; 0.1431 0.6526 0.4636; 0.6707 0.6720 0.4485; 0.1247 0.1821 0.4414; 0.5163 0.2698 0.4398; 0.9263 0.9548 0.4211; 0.3975 0.6477 0.4139; 0.9871 0.5431 0.4111; 0.4702 0.9955 0.4099; 0.8025 0.3382 0.3944; 0.3301 0.3575 0.3792; 0.7841 0.8673 0.3722; 0.1762 0.9550 0.3705; 0.5859 0.6400 0.3518; 0.0561 0.3344 0.3446; 0.6468 0.2285 0.3419; 0.1297 0.6809 0.3406; 0.4613 0.0239 0.3251; 0.9898 0.0435 0.3102; 0.4433 0.5513 0.3028; 0.8351 0.6411 0.3010; 0.2452 0.3250 0.2824; 0.7153 0.0202 0.2758; 0.3084 0.9116 0.2727; 0.7884 0.3673 0.2712; 0.1209 0.7099 0.2558; 0.6506 0.7278 0.2405; 0.1022 0.2330 0.2335; 0.4943 0.3243 0.2315; 0.8955 0.0206 0.2144; 0.3803 0.6967 0.2056; 0.9712 0.5877 0.2049; 0.4464 0.0477 0.2031; 0.7665 0.4064 0.1788; 0.3022 0.3940 0.1685; 0.7641 0.9094 0.1661; 0.1402 0.0083 0.1639", "Hf": "0.6838 0.5644 0.8134; 0.1635 0.6054 0.8105; 0.6985 0.0305 0.8102; 0.1742 0.1221 0.8078; 0.3646 0.2517 0.7452; 0.3483 0.7404 0.7435; 0.8449 0.7892 0.7397; 0.8297 0.2800 0.7377; 0.0243 0.9326 0.6751; 0.0118 0.4231 0.6735; 0.5027 0.4771 0.6713; 0.4885 0.9682 0.6690; 0.6826 0.6184 0.6062; 0.6705 0.1093 0.6044; 0.1622 0.1625 0.6019; 0.1491 0.6526 0.5993; 0.3424 0.3037 0.5367; 0.3305 0.7946 0.5350; 0.8215 0.8482 0.5326; 0.8082 0.3385 0.5302; 0.0018 0.9894 0.4675; 0.9897 0.4803 0.4657; 0.4810 0.5336 0.4633; 0.4677 0.0239 0.4608; 0.6614 0.6748 0.3982; 0.6492 0.1657 0.3965; 0.1403 0.2190 0.3940; 0.1271 0.7096 0.3916; 0.3212 0.3601 0.3291; 0.3092 0.8499 0.3271; 0.7998 0.9039 0.3248; 0.7863 0.3955 0.3222; 0.9804 0.0458 0.2602; 0.9720 0.5325 0.2576; 0.4576 0.5885 0.2551; 0.4471 0.0796 0.2534; 0.6517 0.7277 0.1922; 0.6096 0.2216 0.1873; 0.1217 0.2608 0.1862; 0.0920 0.7869 0.1847"}}, "notes_on_the_results": {"doubts": ["A triplet of the film was tried, and didn't converge.", "By formal charges, the crystal's polarisation and any moved ions leave over 11 μC/cm² on each face. So its energy and stress include those of the field and the changed polarisation throughout it, and aren't its faces' own."]}, "run_times": ["a crystal's r²SCAN+rVV10 relaxation in VASP, with steps from PET-MAD (12 atoms): 430 s on 8 vCPUs (AMD EPYC).", "a search of the faces with the learned potential PET-MAD, 2 runs (120 atoms): 398 to 593 s each on 16 vCPUs (AMD EPYC).", "a film's r²SCAN+rVV10 relaxation in VASP, with steps from PET-MAD, 8 runs (120 atoms): 2,289 to 12,545 s each on 32 vCPUs (AMD EPYC, Intel Xeon).", "relaxations with the learned potential PET-MAD, 2 runs (120 atoms): 92 to 185 s each on 8 vCPUs (AMD EPYC, Intel Xeon).", "a film's single points in VASP, in r²SCAN+rVV10, r²SCAN, PBEsol and the LDA, with Bader's charges by critic2 (120 atoms): 3,943 s on 32 vCPUs (AMD EPYC).", "a film's one-shot HSE06 single point in VASP, after one in r²SCAN+rVV10 (120 atoms): 9,824 s on 32 vCPUs (Intel Xeon).", "a crystal's single points in VASP, in r²SCAN+rVV10, r²SCAN, PBEsol and the LDA, with Bader's charges by critic2, 2 runs (12 atoms): 207 to 257 s each on 8 vCPUs (AMD EPYC).", "a crystal's one-shot HSE06 single point in VASP, after one in r²SCAN+rVV10, 3 runs (12 atoms): 124 to 188 s each on 8 vCPUs (AMD EPYC).", "a crystal's r²SCAN+rVV10 relaxation in VASP, with steps from PET-MAD (12 atoms): 473 s on 16 vCPUs (AMD EPYC).", "a crystal's single points in VASP, in r²SCAN+rVV10, r²SCAN, PBEsol and the LDA, with Bader's charges by critic2 (12 atoms): 176 s on 16 vCPUs (AMD EPYC)."]}